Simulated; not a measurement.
{"material": "amorphous SiO₂/largely crystalline HfO₂ with an oxide layer of 50% La and 50% Nb, at 10.9×10¹⁴ cations/cm²", "family": "thinner and thicker dipole layers between amorphous silica and largely crystalline hafnia", "design": {"dopant": "La", "codopant": "Nb", "share": 50, "cations": 12}, "added_cations_1e14_per_cm2": {"La": 5.44, "Nb": 5.44}, "method": "Learned potentials made this structure. NEP89 quenched the two films, and PET-MAD relaxed them, and then, with every mass set to 25 u, melted the middle of the stack at 5000 K, held it at 3200 K for 4.5 ps, cooled it to 1400 K in 9 ps and then to 100 K, and relaxed it. r²SCAN at 500 eV (PAW, Γ point, dipole correction) then relaxed it for up to 12 steps, towards 0.12 eV/Å. Atoms tagged 0 stayed where the potentials put them, and those tagged 2 moved as one body. The undoped stacks' and crystalline oxides' values were calculated beforehand in the DFT code, with the same PAW files. A threshold shift is the vacuum step of a blank, which is the same stack with a layer of HfO₂, less this stack's. The blank's layer has as many cations as this one. What HSE06 adds to the blank is taken from a blank with eight. No cell was tested for whether bonds still join the silica to the hafnia.", "check_against_measurements": "At this dose the method failed its check. With La, Al and Y, mean shifts from the blank were 0.37 V off, where predicting no shift gives 0.29, though the three came out in the measured order. From the stack with no layer, which wasn't the check's zero, they were 0.20 V off. The measured values were interpolated or scaled from other doses, and the other elements and quantities are unchecked at this one. Measured with La alone, in other stacks: −55 mV for each 10¹⁴/cm² (Suarez-Segovia et al., IEEE Electron Device Letters), and −0.35 V from a cap of unknown dose (Sato et al., VLSI Symposium 2008). No measured shift was compared for Nb.", "limits": "There is no silicon channel, gate metal or fixed charge, and the layer was put at the interface by hand. The potentials have no explicit long-range electrostatics. PET-MAD's energies favour large dipoles more than r²SCAN's do, so it probably exaggerates differences between layers. The slab's free faces can set its gap. The melt's height is fixed by an assumed volume for each oxide, which the added thickness mostly repeats.", "note": "This is one small glass. Its step scatters from glass to glass by 0.6 to 1.2 V, depending on the layer, so only the mean of many is a prediction. A state's shares are as the DFT code divides it among the atoms, and another division would give other shares.", "zero_of_the_shifts": "The blank only adds HfO₂ to HfO₂, which should shift nothing, yet its vacuum step lies 0.41 ± 0.05 V from that of the stack with no layer, for an unknown cause. So the zero of these shifts is unsure by about that much, and those from the blank were mostly more negative than the measured ones.", "threshold_shift_of_all_cells_V": {"mean": -0.447, "standard_error": 0.075, "cells": 128, "mean_from_the_stack_with_no_layer": -0.037}, "r2SCAN": {"vacuum_step_hafnia_less_silica_eV": -1.23, "slab_gap_eV": 3.876, "highest_filled_state_shares": {"O": 0.93, "Si": 0.0, "Hf": 0.01, "La": 0.01, "Nb": 0.05}, "lowest_empty_state_shares": {"O": 0.3, "Si": 0.0, "Hf": 0.02, "La": 0.18, "Nb": 0.49}, "threshold_shift_V": 0.486, "largest_force_left_eV_per_angstrom": 0.53, "dopants": {"La": {"effective_coordination_number": 5.22, "oxygen_bond_angstrom": 2.41, "share_of_its_oxygens_on_Si": 0.33, "share_of_its_oxygens_on_Hf": 0.37}, "Nb": {"effective_coordination_number": 4.19, "oxygen_bond_angstrom": 1.891, "share_of_its_oxygens_on_Si": 0.12, "share_of_its_oxygens_on_Hf": 0.38}}, "Si_O_Si_bridges": 43, "oxygens_on_one_Si": 10, "O_O_bonds": 0}, "structure_from_the_learned_potentials": {"cell_angstrom": [10.5, 10.5, 31.0], "elements": "O O O Si O Si O Si O O O Si Si O Si O Si O O Si O O O Si Si O O O Si Si O Si O Si O Si O Si O Si O O Si O Si O O O O Si O O O O O O O O O O Si O Si O Si O O O O O Si O Hf Hf O Hf O O O O O O Hf O Hf Hf O Hf O Hf O O O O O Hf Hf Hf O O Hf O Hf O O O O Hf Hf O O O Hf O O O Hf O O Hf O O O Hf O O O O O O Hf O Hf O O O Hf O O Hf O O Hf O La O O Nb Nb O O O O O O Nb Nb O O La O O O O Nb O O O Nb La O O O O O O O La La La", "tags": "111010011010001111101001000000111001010101100100101101010011110010001110222112122122121111221112111212121121212122121122212221212111212212121221111111111111111111111111111111111111", "positions_angstrom": [[2.396, 6.176, 9.925], [3.297, 1.791, 11.746], [4.439, 0.303, 9.772], [3.048, 6.274, 8.44], [5.86, 5.986, 10.104], [3.704, 4.766, 5.974], [3.866, 1.414, 7.485], [4.537, 0.817, 11.313], [1.49, 2.472, 15.162], [5.513, 8.206, 5.36], [5.326, 5.619, 12.753], [8.765, 9.824, 6.292], [5.03, 0.634, 8.302], [2.208, 0.648, 5.536], [4.526, 8.523, 12.567], [5.976, 1.498, 11.453], [5.662, 7.191, 9.006], [7.845, 10.051, 11.279], [8.233, 1.887, 9.923], [8.962, 6.721, 6.484], [4.259, 3.874, 21.933], [8.94, 5.704, 7.763], [10.147, 10.12, 5.448], [2.064, 7.533, 10.812], [7.987, 1.631, 8.279], [7.657, 6.452, 5.513], [0.04, 3.918, 8.92], [5.44, 9.821, 7.41], [5.764, 9.775, 5.803], [8.961, 4.293, 8.56], [4.358, 10.106, 12.372], [7.193, 8.575, 11.103], [2.308, 3.311, 9.892], [3.611, 1.467, 5.884], [2.461, 5.691, 5.371], [8.418, 2.625, 14.06], [8.666, 0.412, 7.482], [7.388, 2.268, 11.293], [1.766, 6.825, 7.618], [0.871, 10.033, 9.14], [6.324, 6.992, 7.557], [8.488, 4.783, 10.003], [3.092, 3.397, 11.297], [6.371, 1.542, 8.352], [6.106, 6.777, 5.952], [6.975, 3.121, 14.482], [8.414, 3.063, 7.63], [5.112, 5.533, 5.548], [1.796, 8.946, 9.988], [1.471, 6.856, 6.009], [6.416, 8.447, 9.707], [9.889, 9.614, 9.649], [4.819, 0.511, 5.208], [4.521, 3.955, 10.858], [8.879, 8.308, 6.888], [0.166, 2.856, 11.31], [3.632, 4.993, 7.595], [3.628, 3.132, 5.562], [3.488, 7.774, 11.594], [0.949, 1.159, 9.404], [9.401, 9.46, 11.181], [3.591, 5.936, 16.052], [1.202, 9.896, 5.954], [1.726, 8.403, 5.475], [5.716, 4.902, 11.349], [1.096, 9.805, 7.559], [4.09, 7.516, 8.638], [7.354, 10.024, 5.476], [8.364, 1.931, 12.573], [2.401, 4.098, 12.553], [0.787, 2.769, 9.813], [10.402, 6.494, 5.742], [4.096, 9.25, 25.358], [9.352, 9.245, 25.37], [5.242, 0.497, 25.792], [3.167, 9.306, 21.641], [10.163, 3.339, 17.346], [0.316, 2.245, 23.974], [1.794, 2.261, 19.985], [5.568, 5.749, 23.973], [5.238, 3.999, 25.787], [3.78, 7.291, 18.642], [4.092, 5.746, 25.358], [8.098, 2.245, 23.787], [5.487, 3.954, 20.358], [1.434, 0.497, 24.256], [6.862, 3.97, 22.128], [0.377, 7.705, 20.61], [4.712, 2.513, 15.924], [7.948, 5.755, 21.703], [0.319, 9.246, 23.975], [8.094, 5.748, 23.786], [6.858, 9.164, 20.234], [9.644, 1.805, 20.229], [9.258, 1.725, 15.109], [1.428, 7.495, 24.252], [2.906, 9.062, 18.049], [3.036, 2.233, 21.617], [2.197, 0.391, 18.31], [2.802, 0.501, 25.731], [0.717, 0.446, 19.932], [10.496, 7.491, 25.785], [2.861, 5.666, 21.626], [5.238, 7.497, 25.789], [1.712, 3.968, 22.098], [10.178, 10.285, 18.394], [8.056, 0.497, 25.749], [5.516, 7.589, 20.048], [4.093, 2.246, 25.36], [1.756, 0.475, 21.994], [2.841, 5.743, 23.769], [0.985, 5.283, 15.201], [1.43, 3.995, 24.253], [2.847, 9.258, 23.77], [4.425, 2.185, 19.861], [5.574, 9.25, 23.978], [5.783, 0.516, 20.218], [4.367, 0.509, 21.813], [2.799, 3.998, 25.726], [9.35, 2.242, 25.37], [0.313, 5.744, 23.97], [9.304, 7.258, 21.768], [8.053, 7.497, 25.743], [6.684, 3.997, 24.269], [10.495, 3.994, 25.788], [7.252, 0.53, 21.98], [2.846, 2.244, 23.769], [1.289, 8.327, 17.153], [2.799, 7.499, 25.721], [4.142, 7.468, 21.542], [8.178, 9.103, 21.725], [6.813, 7.51, 22.154], [9.348, 5.743, 25.369], [1.389, 5.995, 20.231], [8.052, 3.996, 25.743], [8.102, 9.254, 23.788], [8.278, 2.427, 21.567], [10.5, 0.494, 25.79], [2.192, 4.347, 17.881], [6.688, 0.498, 24.273], [9.954, 9.624, 21.036], [5.572, 2.247, 23.979], [6.683, 7.498, 24.27], [1.708, 7.562, 22.208], [8.61, 1.229, 17.634], [6.929, 2.35, 20.101], [6.265, 7.709, 18.068], [6.393, 6.793, 14.164], [6.079, 3.701, 16.128], [7.943, 6.354, 13.375], [10.404, 10.03, 12.263], [7.355, 3.164, 17.243], [5.049, 4.295, 17.913], [6.609, 8.362, 15.208], [4.368, 7.809, 13.982], [6.3, 9.136, 16.984], [9.848, 8.25, 17.347], [6.953, 3.841, 11.581], [8.274, 9.476, 16.888], [2.724, 6.006, 13.844], [3.944, 5.228, 19.949], [4.373, 9.478, 19.801], [1.837, 9.063, 20.045], [4.402, 9.495, 16.791], [0.213, 3.697, 15.595], [9.41, 6.987, 16.247], [8.702, 7.879, 11.231], [6.59, 5.77, 20.18], [3.606, 5.554, 17.821], [0.353, 4.035, 19.55], [0.997, 7.01, 11.901], [9.212, 4.272, 21.216], [6.134, 8.192, 12.271], [9.562, 3.836, 13.889], [9.686, 7.364, 19.005], [6.219, 5.565, 15.529], [6.333, 0.307, 18.158], [9.56, 5.452, 11.836], [3.274, 2.203, 17.682], [0.703, 1.528, 13.017]]}, "structure_after_r2SCAN": {"cell_angstrom": [10.5, 10.5, 31.0], "elements": "O O O Si O Si O Si O O O Si Si O Si O Si O O Si O O O Si Si O O O Si Si O Si O Si O Si O Si O Si O O Si O Si O O O O Si O O O O O O O O O O Si O Si O Si O O O O O Si O Hf Hf O Hf O O O O O O Hf O Hf Hf O Hf O Hf O O O O O Hf Hf Hf O O Hf O Hf O O O O Hf Hf O O O Hf O O O Hf O O Hf O O O Hf O O O O O O Hf O Hf O O O Hf O O Hf O O Hf O La O O Nb Nb O O O O O O Nb Nb O O La O O O O Nb O O O Nb La O O O O O O O La La La", "tags": "111010011010001111101001000000111001010101100100101101010011110010001110222112122122121111221112111212121121212122121122212221212111212212121221111111111111111111111111111111111111", "positions_angstrom": [[2.39, 6.157, 9.914], [3.314, 1.786, 11.714], [4.446, 0.289, 9.77], [3.048, 6.274, 8.44], [5.886, 5.976, 10.075], [3.704, 4.766, 5.974], [3.866, 1.414, 7.485], [4.548, 0.781, 11.32], [1.613, 2.228, 15.124], [5.513, 8.206, 5.36], [5.36, 5.552, 12.699], [8.765, 9.824, 6.292], [5.03, 0.634, 8.302], [2.208, 0.648, 5.536], [4.535, 8.479, 12.555], [6.0, 1.421, 11.48], [5.662, 7.191, 9.003], [7.868, 10.024, 11.27], [8.255, 1.84, 9.905], [8.962, 6.721, 6.484], [4.244, 3.633, 21.438], [8.94, 5.704, 7.763], [10.147, 10.12, 5.448], [2.098, 7.527, 10.798], [7.987, 1.631, 8.279], [7.657, 6.452, 5.513], [0.04, 3.918, 8.92], [5.44, 9.821, 7.41], [5.764, 9.775, 5.803], [8.961, 4.293, 8.56], [4.336, 10.07, 12.379], [7.208, 8.556, 11.065], [2.325, 3.278, 9.821], [3.611, 1.467, 5.884], [2.461, 5.691, 5.371], [8.548, 2.637, 13.949], [8.666, 0.412, 7.482], [7.401, 2.205, 11.272], [1.766, 6.825, 7.618], [0.874, 10.012, 9.138], [6.324, 6.992, 7.557], [8.492, 4.783, 9.995], [3.114, 3.386, 11.223], [6.371, 1.542, 8.352], [6.106, 6.777, 5.952], [7.167, 3.337, 14.261], [8.414, 3.063, 7.63], [5.112, 5.533, 5.548], [1.811, 8.936, 9.977], [1.471, 6.856, 6.009], [6.417, 8.459, 9.675], [9.889, 9.582, 9.613], [4.819, 0.511, 5.208], [4.534, 3.936, 10.763], [8.879, 8.308, 6.888], [0.215, 2.838, 11.279], [3.632, 4.993, 7.595], [3.628, 3.132, 5.562], [3.543, 7.754, 11.522], [0.953, 1.135, 9.399], [9.407, 9.407, 11.147], [3.926, 5.162, 15.752], [1.202, 9.896, 5.954], [1.726, 8.403, 5.475], [5.746, 4.851, 11.281], [1.096, 9.805, 7.559], [4.09, 7.516, 8.638], [7.354, 10.024, 5.476], [8.433, 1.883, 12.504], [2.422, 4.129, 12.456], [0.8, 2.749, 9.779], [10.402, 6.494, 5.742], [4.126, 8.92, 24.968], [9.383, 8.915, 24.98], [5.273, 0.167, 25.402], [3.164, 8.98, 21.257], [10.13, 3.16, 17.248], [0.347, 1.915, 23.583], [1.829, 1.934, 19.721], [5.598, 5.419, 23.583], [5.269, 3.67, 25.397], [3.605, 6.995, 18.115], [4.122, 5.416, 24.967], [8.129, 1.915, 23.397], [5.583, 3.627, 19.928], [1.464, 0.167, 23.865], [6.851, 3.626, 21.733], [0.458, 7.365, 20.066], [4.925, 2.39, 15.451], [7.982, 5.406, 21.316], [0.35, 8.917, 23.585], [8.124, 5.419, 23.396], [6.91, 8.81, 19.847], [9.679, 1.45, 19.904], [9.297, 1.705, 15.036], [1.459, 7.166, 23.861], [3.002, 8.866, 17.617], [3.102, 1.908, 21.252], [2.376, 0.17, 18.082], [2.833, 0.172, 25.34], [0.788, 0.146, 19.528], [10.526, 7.161, 25.395], [2.962, 5.4, 21.263], [5.268, 7.167, 25.398], [1.746, 3.695, 21.726], [10.358, 10.221, 17.827], [8.087, 0.167, 25.358], [5.486, 7.176, 19.656], [4.123, 1.916, 24.97], [1.766, 0.128, 21.629], [2.872, 5.414, 23.378], [1.059, 5.107, 15.304], [1.46, 3.665, 23.863], [2.878, 8.928, 23.38], [4.493, 1.854, 19.572], [5.604, 8.92, 23.588], [5.797, 0.161, 19.912], [4.374, 0.167, 21.485], [2.829, 3.668, 25.336], [9.381, 1.913, 24.98], [0.344, 5.414, 23.58], [9.322, 6.874, 21.115], [8.084, 7.168, 25.353], [6.714, 3.668, 23.879], [10.526, 3.664, 25.397], [7.276, 0.183, 21.605], [2.876, 1.915, 23.379], [1.482, 8.412, 16.455], [2.83, 7.169, 25.33], [4.185, 7.188, 21.249], [8.224, 8.738, 21.3], [6.868, 7.153, 21.779], [9.378, 5.413, 24.979], [1.591, 5.686, 19.79], [8.083, 3.666, 25.353], [8.133, 8.925, 23.397], [8.308, 2.084, 21.218], [10.53, 0.164, 25.4], [2.28, 3.897, 17.65], [6.718, 0.168, 23.882], [9.969, 9.251, 20.502], [5.603, 1.917, 23.589], [6.713, 7.168, 23.88], [1.693, 7.251, 21.79], [8.524, 1.151, 17.529], [7.03, 2.027, 19.7], [6.125, 7.49, 17.694], [6.483, 6.702, 14.006], [6.116, 3.726, 15.862], [7.992, 6.231, 13.173], [10.444, 9.956, 12.205], [7.389, 3.106, 16.935], [5.078, 3.875, 17.748], [6.674, 8.367, 14.931], [4.348, 7.724, 13.945], [6.327, 8.993, 16.708], [10.056, 8.349, 16.802], [6.949, 3.766, 11.488], [8.227, 9.371, 16.807], [2.681, 5.956, 13.837], [4.284, 5.243, 19.615], [4.426, 9.095, 19.476], [1.878, 8.762, 19.611], [4.444, 9.519, 16.434], [0.326, 3.466, 15.557], [9.645, 7.568, 15.304], [8.709, 7.842, 11.163], [6.783, 5.431, 19.724], [3.608, 5.169, 17.582], [0.464, 3.697, 19.394], [1.05, 7.014, 11.906], [9.252, 3.891, 20.97], [6.134, 8.162, 12.213], [9.805, 3.725, 13.771], [10.072, 7.126, 18.264], [6.488, 5.648, 15.503], [6.245, 0.166, 17.893], [9.688, 5.398, 11.772], [3.556, 1.801, 17.168], [0.795, 1.419, 12.932]]}, "run_times": ["melt and quench of 2 cells with the learned potential PET-MAD, 64 runs (180 atoms): 2,250 to 5,180 s each on 4 vCPUs (AMD EPYC, Intel Xeon).", "r²SCAN relaxation, 128 runs (180 atoms): 137 to 967 s each on 16 vCPUs (AMD EPYC, Intel Xeon).", "HSE06 single point, 4 runs (180 atoms): 591 to 1,078 s each on 16 vCPUs (AMD EPYC, Intel Xeon)."]}